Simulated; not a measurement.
{"fragment": "SiHI2", "formula": "SiHI2", "covered_by": "Cl*, 10 in the cell, or 9.0 a nm²", "face": "CoSi₂(111)", "about": "Part of a network of reactions for the thermal atomic layer deposition of CoSi2 on itself. The slab was cut from the crystal at rev-vdW-DF2's lattice (a = 5.349 Å), and is 10.7 Å thick, with its lowest 50% of atoms held and Si outermost. In rev-vdW-DF2 it had the lowest surface energy of 18 endings of 9 low-index faces that aren't polar, each in its smallest cell, at chemical potentials midway between those of the film's equilibria with its two neighbouring solids. In rev-vdW-DF2's tests of this slab with Cl, CO and an adatom, a finer k-mesh than the energies' moved an energy of adsorption by up to 0.02 eV (1.6%), a wider cell (where the site was the same) by 0.01 eV (1.2%), and more held layers by 0.09 eV (7.5%), where the percentages are of those energies' mean size.", "method": "Plane-wave PAW DFT in our DFT code. rev-vdW-DF2 made the structures and vibrations, from starts that learned potentials proposed, and r²SCAN+rVV10, optB88-vdW and RPBE are single points on those structures. optB88-vdW is close kin to rev-vdW-DF2, so their agreement shows little. RPBE has no dispersion, so it binds large fragments too weakly, to the slab and to each other. A star marks what is adsorbed. Energies are electronic, with no zero-point energy unless they say so. PET-MAD ran with D3 dispersion. The slab is Co36Si72, with its lowest 54 atoms held, in a cell of 1.12 nm² by 32.5 Å, with a dipole correction. Its k-mesh is 2×2 shifted for structures and 3×3 shifted for energies, which are extrapolated from a Gaussian smearing of 0.2 eV. Each energy had a search for lower electronic states. rev-vdW-DF2's also tested for a magnet, and the other methods have spin only where it found one. In a bond or a structure the slab's atoms are marked (s) and the layer's (l), and z is from the slab's highest atom under the layer alone. Atoms count as bonded within 1.22 times the sum of their covalent radii plus 0.1 Å, and hollows of different stacking aren't told apart. Wavenumbers are with the slab held still, so by the reduced mass the stretch of a bond to one of its atoms is too low, by up to about half where that atom is much the lighter. The layer is held still too, so the stretch of a heavy atom's bond to one of its light atoms can be several times too low. The layer's copies are spectators, and whatever the equation names is added to them. Every structure has that same count, which stay whole on the slab but are arranged anew, and its energy is taken against the layer alone, as its own search arranged it, which needn't be the lowest way. What is added can squeeze the spectators into the rest of a small cell, which can cost more than on a wide face at this coverage. Only a metal atom that is added, bare or in a complex, may bond to spectators, and not if one of its ligands is their like. Any other bond to one counts as another species, and so as another step. Whether such a layer would form, or last at a process's temperature, isn't tested here.", "the_layer_alone_in_rev-vdW-DF2": {"copies_by_their_bonds": {"Cl to 1 Si": 9, "Cl to 1 Co and 1 Si": 1}, "it_rebuilds_the_face": "It moves atoms of the slab by up to about 1.5 Å."}, "known_errors": ["Against 9 binding energies of H, O and small molecules on Ru, Rh and Ir, derived from measurements, the mean absolute error was 0.33 eV (29% of the mean size) in rev-vdW-DF2, 0.49 (43%) in r²SCAN+rVV10, 0.33 (29%) in optB88-vdW and 0.29 (25%) in RPBE. In rev-vdW-DF2, all of them were too strong. RPBE's error is mostly that of NH₃ and two alkanes, which it binds too weakly or not at all. In rev-vdW-DF2, 7 differences between them of over 0.2 eV (0.61 on average) were 25% off, and 100% had the right sign. So rev-vdW-DF2 missed our pass mark (0.2 eV and 25%, with differences under 50% off and 85% right in sign). Trends between faces are barely tested. No measured case had a halogen, a precursor or a large ligand, or was on Mo or a compound.", "That check is of clean faces. Among spectators only two values were checked, water's binding among O on Ru and CO's barrier to burning among O on Rh (with 0.44 of a layer, against the measured 0.5), and the mean absolute error was 0.18 eV (20% of the mean size) in rev-vdW-DF2, 0.33 (37%) in r²SCAN+rVV10, 0.18 (21%) in optB88-vdW and 0.27 (30%) in RPBE. These are too few for a pass.", "A lower arrangement may exist. A fragment that is no step's reactant has seldom had such a start.", "Of 161 random states and tops on covered faces, a search twice as long from another seed found one lower by over 0.1 eV for 29 (18%), by 1.12 eV at most, and only a higher one for 25. It found one for 1 of the 2 that had none.", "In 14 random cases with no spin in the narrower cells, VASP's r²SCAN+rVV10 gave the saddles' heights over their two ends within 0.008 eV of this program's on average (1.0% of their mean size), and 0.04 eV at worst."], "search": "The learned potential PET-MAD relaxed 121 starts, and then 64 changes to the lowest. Some were set aside, as it bonded to a spectator (22 starts); a spectator rose out of contact with the slab (16 starts); one of the slab's atoms left its site (1 start). Another learned potential relaxed the lowest again. DFT relaxed 5 of the proposed structures.", "reaction": "2 HI(g) + SiH4(g) → SiHI2* + 2.5 H2(g)", "its_energy_eV": {"covered": {"rev-vdW-DF2": -0.4, "r²SCAN+rVV10": -0.75, "optB88-vdW": -0.28, "RPBE": 1.91, "range": "2.66 eV, 319% of their mean size (0.47 eV without RPBE)", "signs": "differ, but only by RPBE's"}, "clean": {"rev-vdW-DF2": -2.69, "r²SCAN+rVV10": -2.85, "optB88-vdW": -2.69, "RPBE": -1.65}}, "rise_from_the_clean_face_eV": {"rev-vdW-DF2": 2.29, "r²SCAN+rVV10": 2.1, "optB88-vdW": 2.42, "RPBE": 3.56, "range": "1.46 eV, 56% of their mean size (0.32 eV without RPBE)", "signs": "agree"}, "in_rev-vdW-DF2": {"bonded": "Si to 1 Co", "bonded_on_the_clean_face": "Si to 1 Co and 2 Si", "bonds_to_the_slab_Å": {"Si2–Co(s)": [2.38]}, "own_bonds_Å": {"I1–Si2": 2.55, "Si2–H3": 1.5, "Si2–I4": 2.53}, "bader_charge_e": 0.03, "bader_charges_e": {"I1": -0.37, "Si2": 1.4, "H3": -0.62, "I4": -0.39}, "work_function_eV": {"the_layer_alone": 5.88, "with_it": 5.57}, "wavenumbers_cm-1": "46 50 60 69 77 113 216 300 313 684 751 2098", "to_the_nearest_spectators_Å": ["H3–Cl(l) 3.21", "I1–Cl(l) 3.27", "H3–Cl(l) 3.32"], "structure_Å": "I1 0.00 0.00 3.14; Si2 2.00 -0.19 1.56; H3 2.48 -1.55 1.98; I4 3.37 1.30 3.08; Co(s) 2.00 -0.02 -0.81; Cl(l) 1.72 -4.64 1.59; Cl(l) -0.28 -2.47 1.01; Cl(l) 4.62 -3.91 1.06"}, "doubts": ["Some of these results are doubtful; see the notes after them."], "notes_on_the_results": {"doubts": ["In rev-vdW-DF2 2 of 6 starts of SiHI2* on the clean face didn't stay as they were. The lowest of those became SiHI* + I*, 0.36 eV below the given state, which may be short-lived."]}, "run_times": ["a search for a fragment's layers with the learned potential PET-MAD (126 atoms): 2,509 s on 16 vCPUs (AMD EPYC).", "anneals by molecular dynamics, and relaxations with a learned potential, and not DFT (118 atoms): 99 s on one shared H100.", "relaxations with a learned potential, and not DFT, 2 runs (118 to 122 atoms): 2 s each on one shared H100.", "rev-vdW-DF2 relaxation of a slab in our DFT code, 10 runs (118 to 122 atoms): 76 to 345 s each on 16 vCPUs (AMD EPYC, Intel Xeon).", "rev-vdW-DF2 single point on a slab in our DFT code, with a search for lower electronic states, 4 runs (118 to 122 atoms): 45 to 1,861 s each on 16 vCPUs (AMD EPYC, Intel Xeon).", "a search for a fragment's poses with the learned potential PET-MAD (112 atoms): 937 s on 16 vCPUs (AMD EPYC).", "a search for a fragment's poses among spectators with the learned potential PET-MAD (122 atoms): 762 s on 16 vCPUs (AMD EPYC).", "r²SCAN+rVV10 single point on a slab in our DFT code, with a search for lower electronic states, 2 runs (118 to 122 atoms): 171 to 822 s each on 16 vCPUs (AMD EPYC, Intel Xeon).", "optB88-vdW single point on a slab in our DFT code, with a search for lower electronic states, 2 runs (118 to 122 atoms): 78 to 106 s each on 16 vCPUs (AMD EPYC, Intel Xeon).", "RPBE single point on a slab in our DFT code, with a search for lower electronic states, 2 runs (118 to 122 atoms): 114 to 219 s each on 16 vCPUs (Intel Xeon).", "rev-vdW-DF2 force constants of an adsorbate by finite differences in our DFT code (122 atoms): 412 s on 16 vCPUs (AMD EPYC)."]}